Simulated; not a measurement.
{"formula": "RbNi(CN)2Br", "space_group": "I4/mmm", "property": "electronic permittivity and Born charges", "method": {"name": "HSE06 perturbation theory, with the ions held, on the structure from r²SCAN, in its magnetic order and averaged over that order's domains", "program": "dft", "known_error": "In our tests of HSE06 on 15 magnetic insulators, beside four in which it gave no value or didn't finish, the electronic permittivity was typically 6% from the measured one, and no crystal's mean error was much over 10%, except in two compounds of Eu, whose values were 20 and 51% too high."}, "notes": ["The indices and the reflectance, at normal incidence, hold well below the gap and above the vibrations, and the polarisability is by Clausius and Mossotti's relation. A single permittivity is a mean over directions, and the single index and the reflectance follow from the mean electronic permittivity. The principal indices are listed lowest first, and the birefringence is their spread.", "Tensors have x along a and y in the plane of a and b, and a Born tensor is that of the atom at its site's listed position, with a row for each direction of the field. An element's sites are numbered in the structure's order.", "The structure's stability wasn't tested in HSE06.", "The remaining notes are on the crystal's structure and ground state.", "r²SCAN can choose the wrong magnetic order, or give one to a crystal that really has none."], "caution": "The crystal's structure or ground state is in some doubt; see the notes after the results.", "structure": {"cell": {"a": 7.068, "c": 11.517}, "sites": [["Rb", "4d", 0, 0.5, 0.25], ["Ni", "2a", 0, 0, 0], ["Ni", "2b", 0, 0, 0.5], ["C", "8h", 0.183, 0.183, 0], ["N", "8h", 0.2992, 0.2992, 0], ["Br", "4e", 0, 0, 0.2714]], "relaxed_in": "r²SCAN", "starting_structure": "a calculated one from the Materials Project"}, "values": {"electronic_permittivity": 3.03, "refractive_index": 1.74, "principal_refractive_indices": [1.729, 1.729, 1.761], "birefringence": 0.032, "reflectance_below_the_gap": 0.073, "electronic_polarisability_Å3_per_formula_unit": 13.8, "electronic_permittivity_tensor": [[2.99, 0, 0], [0, 2.99, 0], [0, 0, 3.1]], "born_charges_e": [{"site": "Rb", "mean": 1.24, "tensor": [[1.3, 0, 0], [0, 1.3, 0], [0, 0, 1.11]]}, {"site": "Ni1", "mean": 0.02, "tensor": [[-0.71, 0, 0], [0, -0.71, 0], [0, 0, 1.48]]}, {"site": "Ni2", "mean": 2.09, "tensor": [[1.82, 0, 0], [0, 1.82, 0], [0, 0, 2.61]]}, {"site": "C", "mean": 0.34, "tensor": [[0.6, 0.3, 0], [0.3, 0.6, 0], [0, 0, -0.2]]}, {"site": "N", "mean": -0.86, "tensor": [[-1.03, -0.52, 0], [-0.52, -1.03, 0], [0, 0, -0.51]]}, {"site": "Br", "mean": -1.24, "tensor": [[-0.99, 0, 0], [0, -0.99, 0], [0, 0, -1.74]]}]}, "ground_state": {"method": "r²SCAN", "program": "dft", "energy_above_hull_meV_per_atom": 178, "magnetic_order": "antiferromagnetic"}, "notes_on_the_results": {"notes": ["The remaining notes are on the crystal's structure and ground state.", "Without a U, the gap in r²SCAN of a compound with moments on an open d shell can be several times too narrow."]}, "run_times": {"this_property": ["HSE06 single point (28 atoms, 15 k-points, spin-polarised): 1.9 min on 16 vCPUs (Intel Xeon).", "HSE06 DFPT permittivity and Born charges with their ground state (28 atoms, 15 k-points, spin-polarised): 41 min on 32 vCPUs (Intel Xeon).", "Together these used 22 vCPU-hours."]}}